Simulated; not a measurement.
{"formula": "LaFe4P12", "space_group": "Im-3", "property": "relaxed structure and formation energy", "method": {"name": "r²SCAN", "program": "dft", "known_error": "On compounds other than oxides and halides in our tests, it missed measured formation enthalpies by 0.06 eV per atom and volumes by 1.6% on average. Its competing phases and elements may have used any of our builds. Put on one zero, their energies agreed within 0.13 meV per atom in nine of ten, but about one magnetic run in fifty ended in another state."}, "notes": ["A learned potential took the relaxation's first steps, and DFT finished it. No distortion of lower symmetry was looked for, except any that an order of spins or orbitals brings, so the crystal may be unstable against one.", "The hull is built from a list of measured and predicted phases of these elements, in the same method. Most of those were relaxed by a learned potential and then loosely by DFT, which in a few left the potential's cell as it was.", "In our tests the cohesive energies of 22 transition metals missed by 0.4 eV per atom on average, and a compound carries its elements' errors in proportion.", "The states at the Fermi level are averaged over about 0.1 eV.", "Our list of phases has no other structure of this formula, so none was compared.", "r²SCAN puts the magnetic metals Cr, Fe and Co too low in energy beside many of their compounds, so one that has been made can seem unstable, most of all where that element is among its competing phases. In our tests, the formation energies of CoSb, Co₂P, Zr₂Co, HfCo₂, FeGe, FeSi and Cr₃Si lay about 0.1 to 0.2 eV per atom above measured ones, but those of Pt's alloys with Cr or Fe (CrPt₃, FePt, FePt₃ and Fe₃Pt) lay about as far below."], "structure": {"cell": {"a": 7.804}, "sites": [["La", "2a", 0, 0, 0], ["Fe", "8c", 0.25, 0.25, 0.25], ["P", "24g", 0, 0.1514, 0.3537]], "relaxed_in": "r²SCAN", "before_relaxation": {"source": "a measured one from the Crystallography Open Database", "space_group": "Im-3", "cell": {"a": 7.832}, "sites": [["La", "2a", 0, 0, 0], ["Fe", "8c", 0.25, 0.25, 0.25], ["P", "24g", 0, 0.1504, 0.3539]]}}, "values": {"formation_energy_eV_per_atom": -0.564, "energy_above_hull_meV_per_atom": 0, "cohesive_energy_eV_per_atom": 4.28, "band_gap_eV": 0.0, "states_at_fermi_level_per_eV_per_atom": 0.41, "unenhanced_sommerfeld_coefficient_mJ_per_K2_per_mol_of_atoms": 0.98, "density_g_per_cm3": 5.13, "volume_Å3_per_atom": 13.98, "magnetic_order": "none", "dimensions_of_bonding": 3, "is_polar": false, "nearest_neighbours_Å": {"Fe–P": 2.25, "La–P": 3.0}, "neighbours": {"La": "12 P at 3.00 Å and 8 Fe at 3.38 Å [distorted LaP₁₂ icosahedron]", "Fe": "6 P at 2.25 Å and 2 La at 3.38 Å [FeP₆ octahedron, angles 82 to 98°]", "P": "2 Fe at 2.25 Å, 2 P at 2.28 and 2.36 Å and 1 La at 3.00 Å"}, "shortest_distances_of_other_pairs_Å": {"Fe–Fe": 3.9}, "lowest_mixture_of_other_formulas": [{"formula": "FeP2", "space_group": "Pnnm", "share_of_atoms": 0.441, "formation_energy_eV_per_atom": -0.433, "structure_is_from": "the Materials Project"}, {"formula": "FeP4", "space_group": "C2/c", "share_of_atoms": 0.441, "formation_energy_eV_per_atom": -0.353, "structure_is_from": "the Materials Project"}, {"formula": "LaP", "space_group": "Fm-3m", "share_of_atoms": 0.118, "formation_energy_eV_per_atom": -1.823, "structure_is_from": "the Materials Project"}], "energy_above_that_mixture_meV_per_atom": -2}, "measured": ["Measured at an unlisted temperature: a = 7.832 Å (Jeitschko and Braun, Acta Crystallographica B 33, 3401, 1977; COD 2106348). The relaxed volume is 1.1% smaller. In the measured cell, the relaxed fractional coordinates put every atom within 0.01 Å of its measured place.", "Measurements find no magnetic order (quoted by a paper on the web site ir.library.osaka-u.ac.jp).", "The measured bulk modulus is 150 GPa, from compression (quoted by Hayashi et al., Photon Factory Activity Report, 2008).", "The measured Debye temperature is 670 K, from the heat capacity's T³ term, on a polycrystal (Matsuhira et al., Journal of the Physical Society of Japan, 2009).", "The measured superconducting critical temperature is about 4.1 K (quoted by Nakai et al., arXiv:cond-mat/0510103, 2005).", "The measured Sommerfeld coefficient is 52 mJ/K² per mole of formula units, at low temperatures, by thermal-relaxation calorimetry, on a polycrystal (Matsuhira et al., Journal of the Physical Society of Japan, 2009).", "The measured binding energy of the core level of its P atoms is 129.3 eV, for the 2p3/2 line, counted from the Fermi level, by x-ray photoemission, on a powder (Grosvenor, thesis, 2008).", "Measured: Sommerfeld coefficient 3.06 mJ/(K² mol of atoms) (at low temperatures, by thermal-relaxation calorimetry, on a polycrystal).", "Measured: band gap 0 eV (LaFe4P12 type, a metal, no gap).", "Measured: density 5.08 g/cm³ (X-ray density, X-ray diffraction).", "Measured: volume 14.13 Å³/atom (diffraction)."], "notes_on_the_results": {"notes": ["Through its 12 P, La shares faces with 8 Fe. Through its 6 P, Fe shares faces with 2 La, and corners with 6 Fe (Fe–P–Fe 120°).", "The formation energy is relative to double hcp La, ferromagnetic bcc Fe and black P (measured enthalpies usually start from red P or else from white P, which lies higher).", "The relaxed crystal is itself among the listed phases, one from the Materials Project, and the Materials Project or the COD lists a sample in its space group.", "No lower state came from starting with parallel or opposed spins.", "Its Fermi level lies about 1.0 eV below a gap of about 0.4 eV, with 1 hole between them for every 17 atoms."]}, "run_times": {"relaxation_and_ground_state": ["r²SCAN single point, 7 runs (17 atoms): from 11 s (32 k-points, spin-polarised) to 19 s (8×8×8 k-mesh) on 4 vCPUs (AMD EPYC), summing to 1.8 min.", "r²SCAN single point, 3 runs (spin-polarised, light settings): from 11 s (34 atoms, 54 k-points) to 20 s (17 atoms, 5×5×5 k-mesh) on 16 vCPUs (AMD EPYC), summing to 49 s.", "r²SCAN relaxation (17 atoms, 6×6×6 k-mesh, 5 steps): 8 s on 16 vCPUs (AMD EPYC).", "r²SCAN single point with band energies (17 atoms, 6×6×6 k-mesh, bands at 57 k-points): 9 s on 16 vCPUs (AMD EPYC).", "Together these used 25 vCPU-minutes."]}}